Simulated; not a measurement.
{"formula": "Tl3Zn2MnF9", "space_group": "P-3m1", "property": "Bader charges", "method": {"name": "r²SCAN+U (U = 1.7 eV on Mn), with Bader's analysis of the density", "program": "our DFT code", "known_error": "In our tests on over 100 crystals, our DFT code's and VASP's mean charges of an element differed by 0.01 e in the median, and by about 0.3 e at most, in perchlorates, where our DFT code's match a calculation with all the electrons."}, "notes": ["A Bader charge is not an oxidation state: in a salt it's usually smaller, and in an alloy it also counts how the atoms share the space.", "Our own script averages the atoms' charges, and gives any maximum of the density on a bond between two like atoms of a non-metal or metalloid to those atoms.", "The values leave out spin–orbit coupling.", "The remaining notes are on the crystal's structure and ground state.", "In our tests on five chlorides and bromides, the gap in r²SCAN with a U was up to 1.5 eV too narrow. We have tested no fluoride, whose gap may be several eV too narrow.", "With spin–orbit coupling a gap in r²SCAN+U is usually too narrow, so it needn't be nearer the real one than the gap without.", "r²SCAN+U can choose the wrong magnetic order, or give one to a crystal that really has none."], "caution": "The crystal's structure or ground state is in some doubt; see the notes after the results.", "structure": {"cell": {"a": 5.883, "c": 7.211}, "sites": [["Tl", "1a", 0, 0, 0], ["Tl", "2d", "1/3", "2/3", 0.3306], ["Zn", "2d", "1/3", "2/3", 0.837], ["Mn", "1b", 0, 0, 0.5], ["F", "3e", 0.5, 0, 0], ["F", "6i", 0.1701, 0.8299, 0.6722]], "relaxed_in": "r²SCAN+U (U = 1.7 eV on Mn)", "starting_structure": "a calculated one from the Alexandria database"}, "values": {"mean_charges_e": {"Tl": 0.88, "Zn": 1.51, "Mn": 1.65, "F": -0.81}, "mean_basin_volumes_Å3": {"Tl": 24.5, "Zn": 8.5, "Mn": 9.7, "F": 12.9}}, "ground_state": {"method": "r²SCAN+U", "program": "our DFT code", "energy_above_hull_meV_per_atom": 0, "magnetic_order": "antiferromagnetic"}, "notes_on_the_results": {"notes": ["The remaining notes are on the crystal's structure and ground state.", "The ground state's band edges weren't searched for again with spin–orbit coupling, so its gap with that may be too wide."]}, "run_times": {"this_property": ["Our DFT code, r²SCAN+U single point with Bader charges (30 atoms, 144 k-points, spin-polarised): 84 s on 16 vCPUs (Intel Xeon)."]}}